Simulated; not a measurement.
{"formula": "NaAlSi2O6", "space_group": "C2/c", "property": "shifts of the vibrations at Γ with pressure", "method": {"name": "harmonic modes at Γ, from force constants by perturbation theory in r²SCAN, in cells with 2% less and more volume, with the shape and atoms relaxed", "program": "The DFT code, with our own scripts for the modes and their slopes", "known_error": "In our tests on 14 insulators without moments, half of 62 measured slopes, all under 10 cm⁻¹ per GPa, were met within 0.4, and nine in ten within 1.1."}, "notes": ["A Grüneisen parameter is −d ln ν/d ln V, and a slope is that times the frequency over the bulk modulus, both at zero pressure and 0 K.", "In our tests, two codes' Grüneisen parameters differed by up to 0.15 for lines above 170 cm⁻¹, and mostly by up to 0.4 for those from 90 to 150, and none under 90 was compared. For a line near 90 cm⁻¹ that pressure softens fast, they were −5.9 and −4.4.", "Polar modes are taken at their transverse frequencies.", "The cell's angles change too, so the axes' changes needn't add up to the volume's.", "The remaining notes are on the crystal's structure and ground state.", "The gap in r²SCAN is typically 20 to 30% too narrow, by our tests."], "caution": "The crystal's structure or ground state is in some doubt; see the notes after the results.", "structure": {"cell": {"a": 9.431, "b": 8.562, "c": 5.228, "beta": 107.63}, "sites": [["Na", "4e", 0, 0.1995, 0.25], ["Al", "4e", 0, 0.5936, 0.25], ["Si", "8f", 0.2093, 0.0936, 0.7716], ["O", "8f", 0.1092, 0.4237, 0.1284], ["O", "8f", 0.1385, 0.2635, 0.7055], ["O", "8f", 0.1463, 0.0075, 0.9935]], "relaxed_in": "r²SCAN", "starting_structure": "a measured one from the Crystallography Open Database"}, "values": {"highest_mode_slope_cm-1_per_GPa": 4.7, "highest_mode_gruneisen_parameter": 0.59, "least_gruneisen_parameter_of_modes_from_50_cm-1": 0.25, "modes": [{"frequency_cm-1": 129, "symmetry": "Bg", "allowed_in": "Raman", "gruneisen_parameter": 1.6, "slope_cm-1_per_GPa": 1.5, "kinetic_energy_and_motion": "Na 86%"}, {"frequency_cm-1": 141, "symmetry": "Ag", "allowed_in": "Raman", "gruneisen_parameter": 0.9, "slope_cm-1_per_GPa": 0.9, "kinetic_energy_and_motion": "O 74%, Si 19%"}, {"frequency_cm-1": 143, "symmetry": "Bu", "allowed_in": "infrared", "gruneisen_parameter": 2.3, "slope_cm-1_per_GPa": 2.4, "kinetic_energy_and_motion": "Na 68%, O 23%"}, {"frequency_cm-1": 175, "symmetry": "Bu", "allowed_in": "infrared", "gruneisen_parameter": 0.59, "slope_cm-1_per_GPa": 0.8, "kinetic_energy_and_motion": "O 76%"}, {"frequency_cm-1": 192, "symmetry": "Bg", "allowed_in": "Raman", "gruneisen_parameter": 1.35, "slope_cm-1_per_GPa": 1.9, "kinetic_energy_and_motion": "O 62%, Si 25%"}, {"frequency_cm-1": 204, "symmetry": "Ag", "allowed_in": "Raman", "gruneisen_parameter": 0.4, "slope_cm-1_per_GPa": 0.6, "kinetic_energy_and_motion": "O 65%, Si 34%"}, {"frequency_cm-1": 208, "symmetry": "Ag", "allowed_in": "Raman", "gruneisen_parameter": 1.42, "slope_cm-1_per_GPa": 2.1, "kinetic_energy_and_motion": "Na 54%, O 26%, Si 20%"}, {"frequency_cm-1": 223, "symmetry": "Bg", "allowed_in": "Raman", "gruneisen_parameter": 1.11, "slope_cm-1_per_GPa": 1.8, "kinetic_energy_and_motion": "Na 66%, O 26%"}, {"frequency_cm-1": 246, "symmetry": "Au", "allowed_in": "infrared", "gruneisen_parameter": 1.7, "slope_cm-1_per_GPa": 3.1, "kinetic_energy_and_motion": "Na 79%"}, {"frequency_cm-1": 252, "symmetry": "Bu", "allowed_in": "infrared", "gruneisen_parameter": 2.0, "slope_cm-1_per_GPa": 3.7, "kinetic_energy_and_motion": "Na 79%, O 16%"}, {"frequency_cm-1": 256, "symmetry": "Au", "allowed_in": "infrared", "gruneisen_parameter": 0.25, "slope_cm-1_per_GPa": 0.5, "kinetic_energy_and_motion": "O 72%"}, {"frequency_cm-1": 256, "symmetry": "Bg", "allowed_in": "Raman", "gruneisen_parameter": 1.05, "slope_cm-1_per_GPa": 2.0, "kinetic_energy_and_motion": "O 35%, Al 34%, Na 19%"}, {"frequency_cm-1": 292, "symmetry": "Bu", "allowed_in": "infrared", "gruneisen_parameter": 1.14, "slope_cm-1_per_GPa": 2.4, "kinetic_energy_and_motion": "O 72%"}, {"frequency_cm-1": 293, "symmetry": "Ag", "allowed_in": "Raman", "gruneisen_parameter": 1.53, "slope_cm-1_per_GPa": 3.3, "kinetic_energy_and_motion": "O 30%, Na 25%, Al 25%"}, {"frequency_cm-1": 311, "symmetry": "Bg", "allowed_in": "Raman", "gruneisen_parameter": 1.41, "slope_cm-1_per_GPa": 3.2, "kinetic_energy_and_motion": "O 85%"}, {"frequency_cm-1": 314, "symmetry": "Au", "allowed_in": "infrared", "gruneisen_parameter": 0.39, "slope_cm-1_per_GPa": 0.9, "kinetic_energy_and_motion": "O 78%"}, {"frequency_cm-1": 329, "symmetry": "Ag", "allowed_in": "Raman", "gruneisen_parameter": 0.94, "slope_cm-1_per_GPa": 2.2, "kinetic_energy_and_motion": "O 37%, Al 34%, Si 17%"}, {"frequency_cm-1": 331, "symmetry": "Bu", "allowed_in": "infrared", "gruneisen_parameter": 0.93, "slope_cm-1_per_GPa": 2.2, "kinetic_energy_and_motion": "Al 46%, O 40%"}, {"frequency_cm-1": 338, "symmetry": "Au", "allowed_in": "infrared", "gruneisen_parameter": 0.86, "slope_cm-1_per_GPa": 2.1, "kinetic_energy_and_motion": "O 80%"}, {"frequency_cm-1": 342, "symmetry": "Bg", "allowed_in": "Raman", "gruneisen_parameter": 0.98, "slope_cm-1_per_GPa": 2.5, "kinetic_energy_and_motion": "O 75%, Si 16%"}, {"frequency_cm-1": 348, "symmetry": "Bu", "allowed_in": "infrared", "gruneisen_parameter": 0.3, "slope_cm-1_per_GPa": 0.8, "kinetic_energy_and_motion": "O 55%, Si 25%, Al 19%"}, {"frequency_cm-1": 366, "symmetry": "Bg", "allowed_in": "Raman", "gruneisen_parameter": 0.54, "slope_cm-1_per_GPa": 1.4, "kinetic_energy_and_motion": "O 51%, Al 26%, Si 20%"}, {"frequency_cm-1": 374, "symmetry": "Ag", "allowed_in": "Raman", "gruneisen_parameter": 0.98, "slope_cm-1_per_GPa": 2.7, "kinetic_energy_and_motion": "O 95%"}, {"frequency_cm-1": 386, "symmetry": "Ag", "allowed_in": "Raman", "gruneisen_parameter": 0.83, "slope_cm-1_per_GPa": 2.3, "kinetic_energy_and_motion": "O 91%"}, {"frequency_cm-1": 390, "symmetry": "Bg", "allowed_in": "Raman", "gruneisen_parameter": 0.94, "slope_cm-1_per_GPa": 2.7, "kinetic_energy_and_motion": "O 62%, Al 24%"}, {"frequency_cm-1": 395, "symmetry": "Bu", "allowed_in": "infrared", "gruneisen_parameter": 0.64, "slope_cm-1_per_GPa": 1.9, "kinetic_energy_and_motion": "O 80%, Si 16%"}, {"frequency_cm-1": 409, "symmetry": "Au", "allowed_in": "infrared", "gruneisen_parameter": 0.6, "slope_cm-1_per_GPa": 1.8, "kinetic_energy_and_motion": "O 69%, Si 31%"}, {"frequency_cm-1": 418, "symmetry": "Bg", "allowed_in": "Raman", "gruneisen_parameter": 0.83, "slope_cm-1_per_GPa": 2.5, "kinetic_energy_and_motion": "O 53%, Al 38%"}, {"frequency_cm-1": 432, "symmetry": "Au", "allowed_in": "infrared", "gruneisen_parameter": 1.36, "slope_cm-1_per_GPa": 4.3, "kinetic_energy_and_motion": "O 68%, Al 29%"}, {"frequency_cm-1": 437, "symmetry": "Ag", "allowed_in": "Raman", "gruneisen_parameter": 1.35, "slope_cm-1_per_GPa": 4.3, "kinetic_energy_and_motion": "O 75%, Al 18%"}, {"frequency_cm-1": 444, "symmetry": "Bu", "allowed_in": "infrared", "gruneisen_parameter": 0.59, "slope_cm-1_per_GPa": 1.9, "kinetic_energy_and_motion": "O 64%, Al 29%"}, {"frequency_cm-1": 477, "symmetry": "Bu", "allowed_in": "infrared", "gruneisen_parameter": 1.32, "slope_cm-1_per_GPa": 4.6, "kinetic_energy_and_motion": "O 80%"}, {"frequency_cm-1": 491, "symmetry": "Au", "allowed_in": "infrared", "gruneisen_parameter": 0.75, "slope_cm-1_per_GPa": 2.7, "kinetic_energy_and_motion": "O 74%, Si 20%"}, {"frequency_cm-1": 518, "symmetry": "Au", "allowed_in": "infrared", "gruneisen_parameter": 1.0, "slope_cm-1_per_GPa": 3.8, "kinetic_energy_and_motion": "O 57%, Al 22%, Si 21%"}, {"frequency_cm-1": 523, "symmetry": "Ag", "allowed_in": "Raman", "gruneisen_parameter": 0.72, "slope_cm-1_per_GPa": 2.8, "kinetic_energy_and_motion": "O 84%, Si 16%"}, {"frequency_cm-1": 526, "symmetry": "Bg", "allowed_in": "Raman", "gruneisen_parameter": 1.05, "slope_cm-1_per_GPa": 4.0, "kinetic_energy_and_motion": "Al 42%, O 37%, Si 20%"}, {"frequency_cm-1": 557, "symmetry": "Bg", "allowed_in": "Raman", "gruneisen_parameter": 0.77, "slope_cm-1_per_GPa": 3.1, "kinetic_energy_and_motion": "O 93%"}, {"frequency_cm-1": 571, "symmetry": "Au", "allowed_in": "infrared", "gruneisen_parameter": 0.61, "slope_cm-1_per_GPa": 2.5, "kinetic_energy_and_motion": "O 96%"}, {"frequency_cm-1": 575, "symmetry": "Ag", "allowed_in": "Raman", "gruneisen_parameter": 0.45, "slope_cm-1_per_GPa": 1.9, "kinetic_energy_and_motion": "O 47%, Si 34%, Al 19%"}, {"frequency_cm-1": 589, "symmetry": "Bg", "allowed_in": "Raman", "gruneisen_parameter": 0.54, "slope_cm-1_per_GPa": 2.3, "kinetic_energy_and_motion": "O 65%, Si 19%, Al 16%"}, {"frequency_cm-1": 589, "symmetry": "Bu", "allowed_in": "infrared", "gruneisen_parameter": 0.74, "slope_cm-1_per_GPa": 3.2, "kinetic_energy_and_motion": "O 41%, Al 32%, Si 28%"}, {"frequency_cm-1": 661, "symmetry": "Bu", "allowed_in": "infrared", "gruneisen_parameter": 0.6, "slope_cm-1_per_GPa": 2.9, "kinetic_energy_and_motion": "O 58%, Si 32%"}, {"frequency_cm-1": 698, "symmetry": "Ag", "allowed_in": "Raman", "gruneisen_parameter": 0.72, "slope_cm-1_per_GPa": 3.7, "kinetic_energy_and_motion": "O 65%, Si 34%"}, {"frequency_cm-1": 750, "symmetry": "Au", "allowed_in": "infrared", "gruneisen_parameter": 0.4, "slope_cm-1_per_GPa": 2.2, "kinetic_energy_and_motion": "Si 85%; stretches Si–O"}, {"frequency_cm-1": 780, "symmetry": "Bg", "allowed_in": "Raman", "gruneisen_parameter": 0.56, "slope_cm-1_per_GPa": 3.2, "kinetic_energy_and_motion": "Si 81%, O 19%; stretches Si–O"}, {"frequency_cm-1": 854, "symmetry": "Au", "allowed_in": "infrared", "gruneisen_parameter": 1.0, "slope_cm-1_per_GPa": 6.2, "kinetic_energy_and_motion": "O 76%, Si 23%; stretches Si–O"}, {"frequency_cm-1": 878, "symmetry": "Bu", "allowed_in": "infrared", "gruneisen_parameter": 0.86, "slope_cm-1_per_GPa": 5.5, "kinetic_energy_and_motion": "O 60%, Si 40%; stretches Si–O"}, {"frequency_cm-1": 887, "symmetry": "Bg", "allowed_in": "Raman", "gruneisen_parameter": 0.83, "slope_cm-1_per_GPa": 5.4, "kinetic_energy_and_motion": "O 83%, Si 16%; stretches Si–O"}, {"frequency_cm-1": 991, "symmetry": "Bu", "allowed_in": "infrared", "gruneisen_parameter": 0.62, "slope_cm-1_per_GPa": 4.5, "kinetic_energy_and_motion": "O 76%, Si 24%; stretches Si–O"}, {"frequency_cm-1": 991, "symmetry": "Ag", "allowed_in": "Raman", "gruneisen_parameter": 0.78, "slope_cm-1_per_GPa": 5.6, "kinetic_energy_and_motion": "O 64%, Si 36%; stretches Si–O"}, {"frequency_cm-1": 992, "symmetry": "Ag", "allowed_in": "Raman", "gruneisen_parameter": 0.63, "slope_cm-1_per_GPa": 4.6, "kinetic_energy_and_motion": "O 76%, Si 24%; stretches Si–O"}, {"frequency_cm-1": 1033, "symmetry": "Bg", "allowed_in": "Raman", "gruneisen_parameter": 0.72, "slope_cm-1_per_GPa": 5.4, "kinetic_energy_and_motion": "O 65%, Si 35%; stretches Si–O"}, {"frequency_cm-1": 1041, "symmetry": "Ag", "allowed_in": "Raman", "gruneisen_parameter": 0.67, "slope_cm-1_per_GPa": 5.0, "kinetic_energy_and_motion": "O 71%, Si 29%; stretches Si–O"}, {"frequency_cm-1": 1044, "symmetry": "Au", "allowed_in": "infrared", "gruneisen_parameter": 0.65, "slope_cm-1_per_GPa": 4.9, "kinetic_energy_and_motion": "O 69%, Si 31%; stretches Si–O"}, {"frequency_cm-1": 1054, "symmetry": "Bu", "allowed_in": "infrared", "gruneisen_parameter": 0.67, "slope_cm-1_per_GPa": 5.1, "kinetic_energy_and_motion": "O 64%, Si 36%; stretches Si–O"}, {"frequency_cm-1": 1073, "symmetry": "Au", "allowed_in": "infrared", "gruneisen_parameter": 0.61, "slope_cm-1_per_GPa": 4.8, "kinetic_energy_and_motion": "O 85%; stretches Si–O"}, {"frequency_cm-1": 1085, "symmetry": "Bg", "allowed_in": "Raman", "gruneisen_parameter": 0.59, "slope_cm-1_per_GPa": 4.7, "kinetic_energy_and_motion": "O 83%, Si 16%; stretches Si–O"}], "bulk_modulus_GPa": 137, "percent_change_of_axes_for_1_percent_of_volume": {"a": 0.4, "b": 0.33, "c": 0.35}}, "measured": ["Measured: bulk modulus 143 GPa (clinopyroxene, adiabatic).", "Measured: bulk modulus 143 GPa (single crystal, single-crystal sound velocities)."], "ground_state": {"method": "r²SCAN", "program": "dft", "energy_above_hull_meV_per_atom": 0, "magnetic_order": "none"}, "notes_on_the_results": {"notes": ["A separate calculation of its harmonic spectrum, by frozen waves, found no imaginary mode at its own wavevectors.", "The remaining notes are on the crystal's structure and ground state.", "Learned potentials relaxed some other structures of this formula and put them higher, and DFT didn't calculate them, so one may still be lower."]}, "run_times": {"this_property": ["r²SCAN relaxation in a fixed cell, 7 runs (20 atoms, 196 k-points): from 14 s (2 steps) to 22 s (5 steps) on 16 vCPUs (AMD EPYC), summing to 2.1 min.", "r²SCAN DFPT Γ-point phonons with their ground state, 3 runs (20 atoms, 48 k-points): 27 to 50 s each on 16 vCPUs (Intel Xeon), summing to 1.9 min.", "Together these used 65 vCPU-minutes."]}}